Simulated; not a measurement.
{"formula": "WO2F2", "space_group": "Pmc2_1", "property": "band gap", "method": {"name": "HSE06, without phonons or spin–orbit coupling, but for the values that name the coupling", "program": "dft", "known_error": "In our tests on 25 oxides of early transition metals to which it gave 2 to 4 eV, HSE06 missed the measured gap, mostly an edge of absorption, by 0.4 eV on average, and was usually too wide."}, "notes": ["The change that spin–orbit coupling makes to the gap is from HSE06 made self-consistent with it.", "Coordinates of k are in the reciprocal axes of the conventional cell."], "values": {"band_gap_eV": 3.8, "gap_type": "indirect", "valence_top_at": "zone-boundary point k = (0.5, 0.5, 0)", "conduction_bottom_at": "Γ", "least_direct_gap_eV": 4.8, "least_direct_gap_at": "zone-boundary point k = (0.5, 0.5, 0)", "band_gap_with_spin_orbit_eV": 3.76, "least_direct_gap_with_spin_orbit_eV": 4.77}, "structure": {"cell": {"a": 6.459, "b": 3.878, "c": 7.67}, "sites": [["W", "2a", 0, 0.0539, 0], ["O", "2a", 0, 0.0052, 0.2284], ["O", "2a", 0, 0.496, 0.481], ["F", "4c", 0.2798, 0.0186, 0.4654]], "relaxed_in": "r²SCAN+rVV10", "starting_structure": "a calculated one from the Materials Project"}, "ground_state": {"method": "r²SCAN+rVV10", "program": "dft", "energy_above_hull_meV_per_atom": 60, "band_gap_eV": 2.85, "band_gap_with_spin_orbit_eV": 2.81, "magnetic_order": "none"}, "notes_on_the_results": {"notes": ["The remaining notes are on the crystal's structure and ground state.", "The crystal lies 60 meV per atom above another structure of this formula, one from the Materials Project in space group Cmcm."]}, "run_times": {"this_property": ["HSE06 single point with band energies (10 atoms, 54 k-points, bands at 2 k-points): 21 s on 16 vCPUs (AMD EPYC).", "HSE06 single point with band energies (10 atoms, 45 k-points, bands at 2 k-points): 12 s on 16 vCPUs (AMD EPYC).", "HSE06+SOC single point with band energies (10 atoms, 45 k-points, bands at 2 k-points): 64 s on 16 vCPUs (AMD EPYC).", "Together these used 26 vCPU-minutes."]}}